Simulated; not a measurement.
{"formula": "SrSc(PO4)2", "space_group": "C2/m", "property": "Bader charges", "method": {"name": "r²SCAN, with Bader's analysis of the density", "program": "our DFT code", "known_error": "In our tests on over 100 crystals, our DFT code's and VASP's mean charges of an element differed by 0.01 e in the median, and by about 0.3 e at most, in perchlorates, where our DFT code's match a calculation with all the electrons."}, "notes": ["Sites are numbered by element in the order of the structure's list, and are given only where an element's atoms differ by 0.05 e or more.", "A Bader charge is not an oxidation state: in a salt it's usually smaller, and in an alloy it also counts how the atoms share the space.", "Our own script averages the atoms' charges, and gives any maximum of the density on a bond between two like atoms of a non-metal or metalloid to those atoms.", "The remaining notes are on the crystal's structure and ground state.", "Where the moments lie on non-metals, the gap in r²SCAN can be far narrower than a hybrid functional's.", "r²SCAN can choose the wrong magnetic order, or give one to a crystal that really has none."], "caution": "The crystal's structure or ground state is in some doubt; see the notes after the results.", "values": {"mean_charges_e": {"Sr": 1.71, "Sc": 2.23, "P": 3.89, "O": -1.47}, "charges_of_unlike_sites_e": {"O1": -1.52, "O2": -1.25, "O3": -1.55}, "mean_basin_volumes_Å3": {"Sr": 17.2, "Sc": 8.3, "P": 2.8, "O": 16.4}}, "structure": {"cell": {"a": 9.138, "b": 5.258, "c": 6.921, "beta": 95.52}, "sites": [["Sr", "2a", 0, 0, 0], ["Sc", "2c", 0, 0, 0.5], ["P", "4i", 0.3428, 0, 0.7553], ["O", "4i", 0.1751, 0, 0.7205], ["O", "4i", 0.3744, 0, 0.9829], ["O", "8j", 0.0914, 0.2592, 0.3222]], "relaxed_in": "r²SCAN", "starting_structure": "a calculated one from the Alexandria database"}, "ground_state": {"method": "r²SCAN", "program": "our DFT code", "energy_above_hull_meV_per_atom": 105, "magnetic_order": "ferromagnetic", "kind_of_order_is_decided_in_this_method": false}, "notes_on_the_results": {"notes": ["The basins leave out 2% of the cell, where the density is under 0.001 electrons per bohr³.", "The remaining notes are on the crystal's structure and ground state.", "The crystal's relaxation began in space group P-3m1 with 12 atoms in the primitive cell, and didn't keep that symmetry.", "The magnetic order is undecided, since the lowest states are too close to rank with confidence.", "The gap depends on the order: in r²SCAN and on the same k-points, another state, with opposed spins and no net moment, has a gap that is 0.18 eV wider."]}, "run_times": {"this_property": ["Our DFT code, r²SCAN single point with Bader charges (24 atoms, 576 k-points, spin-polarised): 2.7 min on 16 vCPUs (Intel Xeon)."]}}